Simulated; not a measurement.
{"formula": "K6SnBr8", "space_group": "R-3", "property": "phonon spectrum", "method": {"name": "harmonic phonons by finite displacements in r²SCAN+rVV10", "program": "The DFT code for the forces and phonopy 4.13 for the interpolation, with our own scripts for the force constants and sums", "known_error": "In our tests of r²SCAN on insulators without moments, the highest optical frequency at Γ, without any longitudinal shift, was typically 1.3% from the measured one (91 crystals) and the entropy at 298 K 1.2% (62), with nine in ten within about 6 and 4%, but one soft polar mode was 30% too low."}, "notes": ["The force constants are from frozen waves at 4 distinct wavevectors, on a superlattice that is at least 16 Å across.", "The LO–TO splitting is from Born charges and ε∞ found by perturbation theory with r²SCAN.", "The optical frequencies at Γ are without the shift of the longitudinal modes.", "The sums over the modes are given whether or not the crystal survives to each temperature, and leave out anharmonicity and thermal expansion.", "An instability between the calculated wavevectors could be missed, as could a weak one to a uniform strain.", "The Debye temperature is that of a Debye spectrum with the same mean frequency, and can lie far from the usual one, which rests on the sound waves.", "The dispersion's lines are in the reciprocal axes of the conventional cell, and run from Γ up to the wave that doubles the primitive cell. A point with * is interpolated, which is least sure for the lowest branches, and can make a real mode imaginary. At ζ = 0 the longitudinal modes have their shift for that direction.", "Wavevectors q are in the reciprocal axes of the conventional cell.", "The values leave out spin–orbit coupling.", "The remaining notes are on the crystal's structure and ground state.", "The gap of a halide in r²SCAN+rVV10 is typically 25 to 35% too narrow, by our tests.", "With spin–orbit coupling a gap in r²SCAN+rVV10 is usually too narrow, so it needn't be nearer the real one than the gap without."], "caution": "The crystal's structure or ground state is in some doubt; see the notes after the results.", "structure": {"cell": {"a": 9.607, "c": 19.312}, "sites": [["K", "18f", 0.0147, 0.4002, 0.9219], ["Sn", "3a", 0, 0, 0], ["Br", "6c", 0, 0, 0.3392], ["Br", "18f", 0.0093, 0.2586, 0.0883]], "relaxed_in": "r²SCAN+rVV10", "starting_structure": "a calculated one from the Alexandria database"}, "values": {"has_imaginary_modes": false, "highest_frequency_cm-1": 168, "optical_frequencies_at_gamma_cm-1": [44, 54, 54, 54, 56, 56, 63, 63, 64, 67, 67, 70, 70, 71, 75, 76, 82, 82, 87, 98, 98, 99, 102, 102, 107, 107, 108, 108, 108, 112, 112, 113, 115, 118, 118, 126, 127, 138, 138, 138, 138, 140], "highest_longitudinal_frequency_at_gamma_cm-1": 168, "frequencies_at_zone_boundary_cm-1": {"q = (0, 0, 3/2)": [19, 19, 40, 49, 51, 51, 52, 54, 54, 58, 59, 59, 60, 62, 62, 72, 72, 74, 76, 76, 81, 99, 99, 101, 101, 103, 106, 107, 110, 110, 111, 111, 114, 115, 115, 119, 119, 120, 126, 137, 137, 137, 137, 148, 150], "q = (1/2, 0, 1/2)": [31, 32, 33, 42, 45, 50, 54, 56, 58, 59, 60, 63, 64, 66, 70, 70, 73, 73, 81, 82, 83, 86, 90, 94, 97, 101, 102, 105, 106, 109, 110, 111, 114, 115, 117, 118, 122, 124, 129, 130, 136, 140, 142, 150, 158], "q = (0, 1/2, 1)": [34, 38, 39, 42, 43, 48, 52, 53, 56, 59, 61, 62, 63, 67, 68, 70, 72, 72, 76, 78, 87, 87, 93, 93, 98, 98, 104, 106, 107, 108, 112, 113, 113, 117, 118, 120, 123, 124, 128, 132, 134, 136, 144, 150, 154]}, "dispersion_cm-1": {"(ζ, 0, 0)": {"ζ = 0": [0, 0, 0, 44, 54, 54, 54, 56, 57, 63, 63, 64, 67, 67, 70, 71, 75, 76, 78, 82, 82, 87, 98, 99, 102, 102, 104, 107, 108, 108, 108, 109, 112, 112, 113, 115, 118, 126, 127, 136, 137, 138, 138, 140, 167], "ζ = 3/4*": [24, 31, 38, 45, 46, 51, 51, 54, 56, 57, 58, 61, 65, 66, 67, 69, 73, 74, 77, 80, 83, 92, 95, 97, 98, 102, 103, 105, 106, 109, 111, 112, 113, 115, 116, 121, 121, 126, 126, 130, 137, 138, 142, 144, 157], "ζ = 3/2": [34, 38, 39, 42, 43, 48, 52, 53, 56, 59, 61, 62, 63, 67, 68, 70, 72, 72, 76, 78, 87, 87, 93, 93, 98, 98, 104, 106, 107, 108, 112, 113, 113, 117, 118, 120, 123, 124, 128, 132, 134, 136, 144, 150, 154]}, "(ζ, ζ, 0)": {"ζ = 0": [0, 0, 0, 44, 54, 54, 54, 56, 57, 63, 63, 64, 67, 67, 70, 71, 75, 76, 78, 82, 82, 87, 98, 99, 102, 102, 104, 107, 108, 108, 108, 109, 112, 112, 113, 115, 118, 126, 127, 136, 137, 138, 138, 140, 167], "ζ = 1/3*": [31, 37, 41, 43, 44, 45, 52, 54, 56, 60, 61, 63, 65, 66, 68, 72, 74, 75, 77, 79, 83, 88, 90, 92, 97, 99, 104, 105, 107, 108, 110, 112, 114, 117, 119, 121, 122, 123, 125, 130, 135, 142, 147, 150, 152], "ζ = 1/2": [34, 38, 39, 42, 43, 48, 52, 53, 56, 59, 61, 62, 63, 67, 68, 70, 72, 72, 76, 78, 87, 87, 93, 93, 98, 98, 104, 106, 107, 108, 112, 113, 113, 117, 118, 120, 123, 124, 128, 132, 134, 136, 144, 150, 154]}, "(0, 0, ζ)": {"ζ = 0": [0, 0, 0, 46, 54, 54, 54, 56, 56, 63, 63, 64, 67, 67, 70, 70, 71, 75, 76, 82, 82, 88, 98, 98, 99, 102, 102, 107, 107, 108, 108, 109, 112, 112, 113, 118, 118, 124, 127, 137, 137, 138, 138, 140, 168], "ζ = 3/4*": [13, 13, 37, 44, 51, 51, 51, 55, 55, 59, 62, 62, 63, 65, 65, 70, 70, 75, 79, 81, 81, 94, 98, 98, 101, 101, 103, 107, 107, 108, 110, 110, 114, 114, 114, 120, 120, 124, 131, 132, 132, 137, 141, 141, 162], "ζ = 3/2": [19, 19, 40, 49, 51, 51, 52, 54, 54, 58, 59, 59, 60, 62, 62, 72, 72, 74, 76, 76, 81, 99, 99, 101, 101, 103, 106, 107, 110, 110, 111, 111, 114, 115, 115, 119, 119, 120, 126, 137, 137, 137, 137, 148, 150]}}, "density_of_states": {"bin_width_cm-1": 10, "percent_of_modes": [0, 1, 2, 3, 7, 11, 11, 9, 5, 7, 12, 11, 8, 5, 5, 2, 1]}, "mean_frequency_cm-1": 90, "mean_frequency_by_element_cm-1": {"K": 106, "Sn": 89, "Br": 78}, "debye_temperature_of_the_mean_frequency_K": 172, "widest_gap_cm-1": 0, "zero_point_energy_meV_per_atom": 16.7, "vibrational_free_energy_meV_per_atom": {"50 K": 15, "100 K": 6, "200 K": -26, "298 K": -70, "600 K": -251, "1000 K": -551}, "vibrational_entropy_J_per_K_mol_atoms": {"50 K": 9.7, "100 K": 22.5, "200 K": 38.4, "298 K": 48.1, "600 K": 65.4, "1000 K": 78.1}, "isochoric_heat_capacity_J_per_K_mol_atoms": {"50 K": 14.8, "100 K": 21.5, "200 K": 24.0, "298 K": 24.5, "600 K": 24.8, "1000 K": 24.9}, "isochoric_specific_heat_at_298_K_J_per_g_K": 0.37, "mean_on_site_force_constant_N_per_m": {"K": 28, "Sn": 66, "Br": 33}, "rms_displacement_along_one_axis_at_298_K_Å": {"K": 0.174, "Sn": 0.145, "Br": 0.17}, "rms_displacement_along_one_axis_at_0_K_Å": {"K": 0.068, "Sn": 0.046, "Br": 0.057}, "rms_displacement_by_axis_at_298_K_Å": {"K": {"c": 0.167, "perpendicular to c": 0.177}, "Sn": {"c": 0.146, "perpendicular to c": 0.145}, "Br": {"c": 0.176, "perpendicular to c": 0.168}}}, "ground_state": {"method": "r²SCAN+rVV10", "program": "dft", "energy_above_hull_meV_per_atom": 32, "magnetic_order": "none"}, "notes_on_the_results": {"notes": ["The zone's boundary is listed only where a wave doubles the cell. The softest mode there has 65% of its kinetic energy on Br, 23% on K and 12% on Sn, and moves the atoms mostly perpendicular to c.", "The spectrum has no gap wider than 6 cm⁻¹.", "The remaining notes are on the crystal's structure and ground state.", "Another structure of this formula, one built by analogy in space group Fm-3m, lies 20 meV per atom below the crystal."]}, "run_times": {"this_property": ["r²SCAN+rVV10 single point (15 atoms, 32 k-points): 11 s on 4 vCPUs (Intel Xeon).", "r²SCAN+rVV10 single point, 73 runs: from 5 s (15 atoms, 32 k-points) to 48 s (30 atoms, 16 k-points) on 16 vCPUs, summing to 26 min.", "r²SCAN DFPT permittivity and Born charges with their ground state (15 atoms, 3×3×3 k-mesh, further k-points of its own for the field's response): 14 s on 16 vCPUs (Intel Xeon).", "phonopy, phonon spectrum and thermal properties from given force constants (15 atoms): 3 s on 4 vCPUs (AMD EPYC).", "phonopy, phonon density of states from given force constants (15 atoms): 2 s on 4 vCPUs (AMD EPYC).", "phonopy, phonon dispersion from given force constants (15 atoms): 2 s on 4 vCPUs (AMD EPYC).", "Together these used 6.9 vCPU-hours."]}}